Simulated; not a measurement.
{"material": "amorphous SiO₂/largely crystalline HfO₂ with an oxide layer of 75% Pa and 25% Ga", "family": "dipole layers between amorphous silica and largely crystalline hafnia", "design": {"dopant": "Pa", "codopant": "Ga", "share": 25}, "added_cations_1e14_per_cm2": {"Ga": 1.81, "Pa": 5.44}, "method": "Learned potentials made this structure. NEP89 quenched the two films, and PET-MAD relaxed them, and then, with every mass set to 25 u, melted the middle of the stack at 5000 K, held it at 3200 K for 4.5 ps, cooled it to 1400 K in 9 ps and then to 100 K, and relaxed it. r²SCAN at 500 eV (PAW, Γ point, dipole correction) then relaxed it for up to 12 steps, towards 0.12 eV/Å. Atoms tagged 0 stayed where the potentials put them, and those tagged 2 moved as one body. The undoped stacks' and crystalline oxides' values were calculated beforehand in the DFT code, with the same PAW files. A threshold shift is the vacuum step of a blank, which is the same stack with a layer of HfO₂, less this stack's.", "check_against_measurements": "This method missed its check: for six elements, differences between mean shifts were 0.32 V off, where 0.25 was allowed and predicting no change gives 0.44. That supports a large change's direction, and not its size. The other quantities are unchecked. No measured shift was compared for Ga. No measured shift was compared for Pa.", "limits": "There is no silicon channel, gate metal or fixed charge, and the layer was put at the interface by hand. The potentials have no explicit long-range electrostatics. PET-MAD's energies favour large dipoles more than r²SCAN's do, so it probably exaggerates differences between layers. The slab's free faces can set its gap. The melt's height is fixed by an assumed volume for each oxide, which the added thickness mostly repeats.", "note": "This is one small glass. Its step scatters from glass to glass by 0.6 to 1.2 V, depending on the layer, so only the mean of many is a prediction. A state's shares are as the DFT code divides it among the atoms, and another division would give other shares.", "zero_of_the_shifts": "The blank only adds HfO₂ to HfO₂, which should shift nothing, yet its vacuum step lies 0.26 ± 0.05 V from that of the stack with no layer, for an unknown cause. So the zero of these shifts is unsure by about that much, and those from the blank were mostly more negative than the measured ones. This layer's mean shift is negative from the blank and positive from the stack with no layer, so the calculation doesn't show which way it moves a threshold.", "threshold_shift_of_all_cells_V": {"mean": -0.136, "standard_error": 0.065, "cells": 128, "mean_from_the_stack_with_no_layer": 0.129}, "r2SCAN": {"vacuum_step_hafnia_less_silica_eV": 0.102, "slab_gap_eV": 1.788, "highest_filled_state_shares": {"O": 0.96, "Si": 0.0, "Hf": 0.04, "Pa": 0.0, "Ga": 0.0}, "lowest_empty_state_shares": {"O": 0.11, "Si": 0.0, "Hf": 0.01, "Pa": 0.87, "Ga": 0.0}, "threshold_shift_V": -1.595, "largest_force_left_eV_per_angstrom": 0.084, "dopants": {"Ga": {"effective_coordination_number": 3.98, "oxygen_bond_angstrom": 1.866, "share_of_its_oxygens_on_Si": 0.25, "share_of_its_oxygens_on_Hf": 0.5}, "Pa": {"effective_coordination_number": 5.35, "oxygen_bond_angstrom": 2.183, "share_of_its_oxygens_on_Si": 0.3, "share_of_its_oxygens_on_Hf": 0.56}}, "Si_O_Si_bridges": 43, "oxygens_on_one_Si": 10, "O_O_bonds": 0}, "HSE06_on_that_structure": {"vacuum_step_hafnia_less_silica_eV": 0.11, "slab_gap_eV": 3.082}, "structure_from_the_learned_potentials": {"cell_angstrom": [10.5, 10.5, 30.0], "elements": "O Si Si O O Si Si O O Si O O Si O O O O O Si O O O O O O O O O Si O O Si O O O Si Si O O O Si O O O Si O O Si O O Si Si Si O Si O O O O Si O O Si Si Si O Si Si O O O O Hf Hf O Hf Hf O O O Hf Hf O O O O O O O O O O Hf O O O Hf Hf Hf O O O O O O Hf O Hf O O O O O O O O O Hf Hf Hf O O O Hf O O O Hf O O Hf Hf Hf O O Hf O O Hf O O Hf O Hf Pa O O O Pa O O O O Pa O O O O Pa Pa Ga O O O Pa O O O O Ga", "tags": "10001011111010010011000010101010111011110000100001011100011010100010011012111211221212221212222112122111222112121122222121111112121121222211112211111111111111111111111111", "positions_angstrom": [[10.107, 0.022, 10.285], [2.773, 7.508, 6.38], [5.548, 6.995, 7.184], [3.584, 1.217, 8.126], [2.693, 1.189, 10.634], [3.217, 6.475, 8.891], [0.152, 4.657, 10.713], [2.598, 2.879, 12.7], [4.753, 10.076, 9.847], [6.277, 6.271, 11.496], [7.551, 2.571, 9.655], [2.497, 7.604, 7.98], [1.734, 2.158, 11.527], [8.548, 8.969, 6.222], [0.393, 4.509, 6.959], [2.034, 7.905, 12.572], [6.854, 7.806, 7.696], [10.115, 5.268, 9.322], [4.036, 1.062, 9.684], [0.502, 7.252, 17.849], [9.142, 8.653, 8.793], [6.147, 5.694, 6.423], [2.276, 0.732, 5.993], [8.913, 0.657, 7.76], [1.109, 3.34, 10.587], [10.33, 0.14, 5.615], [0.515, 1.314, 12.28], [8.212, 4.478, 7.666], [9.962, 0.095, 11.915], [4.796, 1.503, 5.843], [9.4, 4.229, 11.6], [2.027, 4.667, 6.913], [3.033, 6.806, 10.434], [10.204, 9.187, 12.679], [4.992, 2.307, 10.204], [0.05, 9.358, 9.213], [6.084, 3.431, 9.751], [0.847, 6.988, 15.116], [6.437, 7.799, 10.658], [8.55, 7.394, 16.072], [6.69, 4.342, 7.124], [7.545, 0.778, 5.499], [4.416, 7.71, 6.228], [2.776, 3.269, 6.503], [6.159, 9.475, 10.5], [5.593, 3.934, 8.266], [2.401, 5.958, 5.945], [9.656, 5.201, 7.775], [9.346, 6.672, 7.164], [6.054, 10.084, 12.007], [8.824, 0.057, 6.228], [2.742, 3.596, 14.136], [1.649, 7.293, 11.14], [0.898, 8.309, 10.13], [1.202, 10.078, 6.32], [2.55, 5.073, 8.401], [4.798, 6.534, 8.545], [0.861, 5.914, 11.44], [5.185, 6.709, 12.618], [6.364, 1.635, 6.256], [2.044, 0.923, 14.701], [6.475, 1.238, 7.838], [7.144, 10.317, 13.167], [3.366, 1.736, 6.61], [7.773, 1.135, 8.822], [0.888, 9.844, 7.911], [8.756, 4.771, 12.984], [8.456, 7.984, 7.488], [6.737, 3.186, 6.011], [9.534, 5.96, 13.751], [7.356, 10.344, 9.775], [1.851, 8.677, 5.727], [2.84, 0.842, 19.282], [4.597, 2.337, 24.075], [4.237, 2.709, 19.471], [5.874, 1.612, 18.848], [5.123, 7.464, 17.666], [2.846, 1.189, 24.499], [9.472, 2.794, 19.529], [9.153, 10.055, 15.294], [2.844, 10.255, 22.972], [6.349, 10.253, 22.97], [2.803, 4.829, 20.738], [4.597, 3.59, 22.493], [7.341, 8.688, 13.676], [6.349, 8.88, 24.44], [9.847, 8.879, 24.451], [8.108, 8.842, 22.488], [9.694, 10.415, 20.761], [2.844, 6.441, 24.5], [8.223, 1.94, 16.336], [4.597, 0.866, 22.684], [9.844, 4.999, 22.976], [8.096, 6.118, 22.68], [6.348, 1.188, 24.498], [1.272, 10.157, 18.65], [8.919, 7.39, 18.16], [4.596, 7.588, 24.072], [4.629, 4.792, 19.847], [1.088, 8.842, 22.488], [8.099, 3.592, 22.491], [3.469, 8.327, 18.437], [6.285, 9.728, 20.904], [4.946, 6.933, 19.804], [1.096, 0.869, 22.683], [2.843, 5.001, 22.978], [4.595, 6.115, 22.685], [4.518, 8.864, 20.393], [6.913, 3.364, 18.717], [6.348, 3.63, 24.446], [2.943, 10.03, 20.846], [8.099, 0.869, 22.68], [2.41, 8.938, 16.013], [6.899, 8.159, 18.223], [1.095, 3.59, 22.496], [2.842, 8.881, 24.44], [6.346, 6.44, 24.499], [8.099, 2.336, 24.074], [6.346, 5.002, 22.975], [8.242, 4.271, 20.123], [4.598, 8.84, 22.488], [9.689, 4.111, 16.299], [6.368, 4.782, 20.821], [4.665, 4.824, 15.826], [9.976, 4.976, 20.85], [6.558, 4.443, 15.641], [1.273, 1.879, 19.947], [8.098, 7.588, 24.071], [4.253, 9.008, 14.054], [9.842, 3.628, 24.45], [10.067, 0.842, 18.994], [8.122, 9.31, 20.254], [1.093, 7.589, 24.073], [1.379, 4.327, 18.387], [9.843, 6.436, 24.5], [9.847, 10.25, 22.974], [9.846, 1.185, 24.501], [1.094, 6.116, 22.684], [7.811, 3.836, 16.959], [7.66, 0.65, 18.94], [1.323, 3.689, 14.941], [1.029, 3.816, 20.317], [2.846, 3.63, 24.451], [1.096, 2.335, 24.078], [0.896, 5.323, 16.698], [8.852, 3.393, 13.893], [3.079, 1.075, 17.294], [3.357, 5.126, 14.052], [10.111, 2.078, 15.173], [9.191, 9.459, 18.24], [8.505, 5.336, 18.327], [8.7, 7.469, 20.095], [5.133, 6.846, 15.493], [2.824, 7.438, 14.469], [6.558, 0.526, 14.467], [3.903, 2.993, 15.141], [0.175, 1.503, 16.95], [2.875, 5.973, 16.451], [7.338, 10.337, 16.533], [9.472, 8.012, 14.364], [5.718, 7.829, 13.973], [5.464, 9.287, 16.435], [6.047, 4.855, 10.609], [4.746, 10.486, 19.133], [3.733, 0.403, 15.536], [4.948, 5.296, 17.818], [7.487, 5.714, 12.455], [8.479, 0.507, 12.512], [5.768, 1.374, 16.936], [1.766, 8.643, 17.758]]}, "structure_after_r2SCAN": {"cell_angstrom": [10.5, 10.5, 30.0], "elements": "O Si Si O O Si Si O O Si O O Si O O O O O Si O O O O O O O O O Si O O Si O O O Si Si O O O Si O O O Si O O Si O O Si Si Si O Si O O O O Si O O Si Si Si O Si Si O O O O Hf Hf O Hf Hf O O O Hf Hf O O O O O O O O O O Hf O O O Hf Hf Hf O O O O O O Hf O Hf O O O O O O O O O Hf Hf Hf O O O Hf O O O Hf O O Hf Hf Hf O O Hf O O Hf O O Hf O Hf Pa O O O Pa O O O O Pa O O O O Pa Pa Ga O O O Pa O O O O Ga", "tags": "10001011111010010011000010101010111011110000100001011100011010100010011012111211221212221212222112122111222112121122222121111112121121222211112211111111111111111111111111", "positions_angstrom": [[10.164, 0.108, 10.214], [2.773, 7.508, 6.38], [5.548, 6.995, 7.184], [3.584, 1.217, 8.126], [2.736, 1.238, 10.633], [3.217, 6.475, 8.891], [0.197, 4.718, 10.716], [2.726, 3.03, 12.624], [4.782, 10.102, 9.864], [6.31, 6.317, 11.486], [7.57, 2.583, 9.641], [2.497, 7.604, 7.98], [1.83, 2.27, 11.502], [8.548, 8.969, 6.222], [0.393, 4.509, 6.959], [2.108, 7.996, 12.544], [6.854, 7.806, 7.696], [10.115, 5.268, 9.322], [4.07, 1.086, 9.68], [0.682, 7.514, 17.692], [9.142, 8.653, 8.793], [6.147, 5.694, 6.423], [2.276, 0.732, 5.993], [8.913, 0.657, 7.76], [1.167, 3.418, 10.554], [10.33, 0.14, 5.615], [0.592, 1.447, 12.248], [8.212, 4.478, 7.666], [10.039, 0.248, 11.835], [4.796, 1.503, 5.843], [9.48, 4.322, 11.657], [2.027, 4.667, 6.913], [3.068, 6.835, 10.428], [10.316, 9.339, 12.568], [5.022, 2.326, 10.204], [0.05, 9.358, 9.213], [6.106, 3.458, 9.754], [1.052, 7.079, 14.989], [6.492, 7.834, 10.629], [8.68, 7.852, 16.01], [6.69, 4.342, 7.124], [7.545, 0.778, 5.499], [4.416, 7.71, 6.228], [2.776, 3.269, 6.503], [6.194, 9.5, 10.502], [5.593, 3.934, 8.266], [2.401, 5.958, 5.945], [9.656, 5.201, 7.775], [9.346, 6.672, 7.164], [6.149, 10.142, 11.999], [8.824, 0.057, 6.228], [2.948, 3.747, 14.061], [1.697, 7.35, 11.137], [0.908, 8.329, 10.124], [1.202, 10.078, 6.32], [2.55, 5.073, 8.401], [4.798, 6.534, 8.545], [0.903, 5.978, 11.43], [5.265, 6.858, 12.61], [6.364, 1.635, 6.256], [2.262, 1.108, 14.632], [6.475, 1.238, 7.838], [7.269, 10.448, 13.118], [3.366, 1.736, 6.61], [7.773, 1.135, 8.822], [0.888, 9.844, 7.911], [8.831, 4.927, 13.019], [8.456, 7.984, 7.488], [6.737, 3.186, 6.011], [9.502, 6.251, 13.695], [7.389, 10.346, 9.764], [1.851, 8.677, 5.727], [3.013, 1.117, 19.159], [4.778, 2.706, 23.957], [4.408, 2.996, 19.328], [6.039, 1.872, 18.755], [5.314, 7.719, 17.595], [3.026, 1.558, 24.381], [9.632, 3.058, 19.422], [9.427, 10.361, 15.128], [3.024, 10.623, 22.854], [6.53, 10.622, 22.852], [2.973, 5.153, 20.644], [4.777, 3.959, 22.375], [7.561, 8.837, 13.615], [6.529, 9.249, 24.322], [10.027, 9.248, 24.333], [8.288, 9.211, 22.371], [9.858, 10.732, 20.64], [3.025, 6.81, 24.382], [8.495, 2.047, 16.322], [4.777, 1.234, 22.566], [10.025, 5.368, 22.858], [8.277, 6.487, 22.562], [6.528, 1.557, 24.38], [1.461, 10.4, 18.553], [9.124, 7.637, 18.091], [4.777, 7.956, 23.954], [4.794, 5.078, 19.777], [1.269, 9.21, 22.371], [8.279, 3.961, 22.374], [3.643, 8.567, 18.326], [6.459, 10.08, 20.792], [5.153, 7.231, 19.691], [1.276, 1.238, 22.565], [3.024, 5.37, 22.86], [4.776, 6.484, 22.568], [4.701, 9.168, 20.307], [7.13, 3.599, 18.615], [6.528, 3.998, 24.328], [3.124, 10.35, 20.73], [8.279, 1.237, 22.562], [2.612, 9.102, 15.872], [7.106, 8.461, 18.148], [1.276, 3.959, 22.378], [3.023, 9.25, 24.322], [6.527, 6.809, 24.381], [8.279, 2.704, 23.956], [6.527, 5.371, 22.857], [8.424, 4.544, 20.044], [4.778, 9.209, 22.371], [9.99, 4.18, 16.306], [6.56, 5.104, 20.692], [4.888, 4.999, 15.773], [10.156, 5.287, 20.711], [6.776, 4.627, 15.626], [1.459, 2.183, 19.801], [8.278, 7.956, 23.953], [4.426, 9.134, 13.968], [10.023, 3.996, 24.332], [10.273, 1.13, 18.89], [8.29, 9.6, 20.182], [1.274, 7.958, 23.955], [1.611, 4.65, 18.324], [10.024, 6.805, 24.383], [10.027, 10.618, 22.856], [10.027, 1.553, 24.383], [1.274, 6.485, 22.567], [8.08, 3.988, 16.888], [7.805, 0.849, 18.805], [1.537, 3.848, 14.88], [1.22, 4.117, 20.245], [3.027, 3.999, 24.333], [1.276, 2.704, 23.96], [1.09, 5.52, 16.608], [8.987, 3.61, 13.984], [3.322, 1.22, 17.159], [3.554, 5.274, 13.952], [10.379, 2.18, 15.123], [9.379, 9.745, 18.075], [8.72, 5.596, 18.165], [8.925, 7.77, 19.999], [5.346, 7.019, 15.421], [3.047, 7.55, 14.388], [6.694, 0.645, 14.427], [4.133, 3.15, 15.04], [0.465, 1.745, 16.912], [3.063, 6.153, 16.293], [7.586, 10.487, 16.566], [9.728, 8.277, 14.332], [5.928, 8.003, 13.906], [5.642, 9.496, 16.362], [6.055, 4.898, 10.592], [4.912, 10.755, 19.027], [4.001, 0.575, 15.422], [5.099, 5.535, 17.739], [7.493, 5.714, 12.439], [8.558, 0.662, 12.404], [6.016, 1.55, 16.85], [1.959, 8.901, 17.645]]}, "run_times": ["melt and quench of 2 cells with the learned potential PET-MAD, 64 runs (170 atoms): 2,707 to 6,638 s each on 4 vCPUs (AMD EPYC, Intel Xeon).", "r²SCAN relaxation, 128 runs (170 atoms): 291 to 1,567 s each on 16 vCPUs (AMD EPYC, Intel Xeon).", "HSE06 single point, 4 runs (170 atoms): 476 to 1,054 s each on 16 vCPUs (AMD EPYC, Intel Xeon)."]}